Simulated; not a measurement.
{"formula": "Zr2CuIn", "space_group": "I4/mmm", "property": "electric field gradients and quadrupole couplings", "method": {"name": "r²SCAN", "program": "dft", "known_error": "In our tests on 74 crystals, 83 quadrupole couplings of various elements lay typically 10% from the measured ones, and within 25% four times in five, though small ones can be far off."}, "notes": ["The gradients are for atoms at rest. Vzz is the tensor's principal value of largest size. A coupling is the size of eQVzz/h, for the isotope's tabulated quadrupole moment Q (Stone, IAEA, INDC(NDS)-0833, 2021). A site's number counts its element's sites in the structure's order.", "Spin–orbit coupling is left out, which can move the gradients at and beside In. In our tests it moved some heavy elements' by next to nothing, and Bi's in Bi₂Se₃ by over half."], "caution": "Some of these results are doubtful; see the notes after them.", "structure": {"cell": {"a": 4.425, "c": 15.873}, "sites": [["Zr", "4c", 0, 0.5, 0], ["Zr", "4e", 0, 0, 0.148], ["Cu", "4d", 0, 0.5, 0.25], ["In", "4e", 0, 0, 0.3573]], "relaxed_in": "r²SCAN", "starting_structure": "a calculated one from the Alexandria database"}, "values": {"sites": {"Zr1": {"Vzz_1e21_V_per_m2": 3.16, "asymmetry": 0.02, "isotope": "91Zr", "quadrupole_coupling_size_MHz": 13.5, "highest_NQR_line_MHz": 4.04}, "Zr2": {"Vzz_1e21_V_per_m2": -2.92, "asymmetry": 0.0, "isotope": "91Zr", "quadrupole_coupling_size_MHz": 12.4, "highest_NQR_line_MHz": 3.73}, "Cu": {"Vzz_1e21_V_per_m2": 0.14, "asymmetry": 0.0, "Vzz_axis": "along c", "isotope": "63Cu", "quadrupole_coupling_size_MHz": 0.745, "highest_NQR_line_MHz": 0.373}, "In": {"Vzz_1e21_V_per_m2": 0.79, "asymmetry": 0.0, "isotope": "115In", "quadrupole_coupling_size_MHz": 14.8, "highest_NQR_line_MHz": 2.47}}}, "ground_state": {"method": "r²SCAN", "program": "dft", "energy_above_hull_meV_per_atom": 68, "magnetic_order": "none"}, "notes_on_the_results": {"notes": ["At Cu, a coarser mesh of k-points changes the gradient by 6%.", "By Löwdin's projections, Cu's d orbitals hold 9.69 electrons, and dxy + dx²−y² − (dxz + dyz)/2 − dz² is +0.01, with z along the axis of Vzz. These counts move charge from anions to cations, so they compare only between sites with like neighbours, and to about 0.03 electron. A positive imbalance makes Vzz more positive, but uneven p orbitals, which aren't counted, often outweigh it.", "At Zr1, Zr2 and In, a coarser mesh of k-points may change the gradient by up to a quarter, or by 0.04 × 10²¹ V/m² where it is small."]}, "run_times": {"this_property": ["r²SCAN single point with electric field gradients (8 atoms, 2,700 k-points): 13 s on 16 vCPUs (AMD EPYC).", "r²SCAN single point with electric field gradients (8 atoms, 1,200 k-points): 17 s on 4 vCPUs (AMD EPYC).", "r²SCAN single point (8 atoms, 576 k-points): 16 s on 4 vCPUs (AMD EPYC).", "Together these used 5.7 vCPU-minutes."]}}